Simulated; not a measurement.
{"formula": "K2TlVO4", "space_group": "Pmmn", "property": "band gap", "method": {"name": "HSE06, without phonons or spin–orbit coupling, but for the values that name the coupling", "program": "dft"}, "notes": ["HSE06's band edges were sought on its k-mesh, at points where the ground state's bands lie at or near their edges, and where its own levels pointed to a narrower gap. So a place that symmetry doesn't fix is usually taken from those bands, and is only rough.", "The change that spin–orbit coupling makes to the gap is from HSE06 made self-consistent with it.", "Coordinates of k are in the reciprocal axes of the conventional cell."], "values": {"band_gap_eV": 4.39, "gap_type": "indirect", "valence_top_at": "near k = (0.2, 0, 0.5)", "conduction_bottom_at": "zone-boundary point k = (0.5, 0.5, 0)", "least_direct_gap_eV": 4.65, "least_direct_gap_at": "zone-boundary point k = (0.5, 0.5, 0)", "band_gap_with_spin_orbit_eV": 4.25, "least_direct_gap_with_spin_orbit_eV": 4.52}, "structure": {"origin_choice": 2, "cell": {"a": 5.812, "b": 8.42, "c": 6.011}, "sites": [["K", "4e", 0.25, 0.0115, 0.2307], ["Tl", "2a", 0.25, 0.25, 0.7012], ["V", "2b", 0.25, 0.75, 0.8154], ["O", "4e", 0.25, 0.581, 0.6602], ["O", "4f", 0.5105, 0.25, 0.014]], "relaxed_in": "r²SCAN", "starting_structure": "a calculated one from the Alexandria database"}, "ground_state": {"method": "r²SCAN", "program": "dft", "energy_above_hull_meV_per_atom": 0, "band_gap_eV": 3.61, "band_gap_with_spin_orbit_eV": 3.5, "magnetic_order": "none"}, "notes_on_the_results": {"notes": ["The remaining notes are on the crystal's structure and ground state.", "The crystal's relaxation began in space group Pmn2_1 with 16 atoms in the primitive cell, and ended within 0.03 Å of the higher symmetry of space group Pmmn."], "on_the_method": {"known_error": "In our tests on 35 oxides of early transition metals to which it gave over 4 eV, HSE06's gap was always wider than the measured one, mostly an edge of absorption, by 1.0 eV on average."}}, "run_times": {"this_property": ["HSE06 single point with band energies, 2 runs (16 atoms): 8 s (18 k-points, bands at 2 k-points) and 17 s (24 k-points, bands at 5 k-points) on 16 vCPUs.", "HSE06+SOC single point with band energies (16 atoms, 18 k-points, bands at 2 k-points): 47 s on 16 vCPUs (AMD EPYC).", "Together these used 19 vCPU-minutes."]}}